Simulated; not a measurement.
{"formula": "Sr2Pd3Sn4Ge", "space_group": "P-4m2", "property": "Mössbauer parameters", "of": {"nucleus": "119Sn"}, "method": {"name": "r²SCAN", "program": "dft", "known_error": "In our tests its isomer shifts missed 27 measured ones by 0.12 mm/s on average, and its splittings were typically a quarter off, and too large for tin(II)."}, "notes": ["The parameters are for atoms at rest. Velocities are for the γ ray of 23.87 keV. The splitting has the sign of eQVzz, for the excited level's tabulated quadrupole moment Q of −132 mb (Stone, IAEA, INDC(NDS)-0833, 2021). A site's number counts its element's sites in the structure's order.", "The isomer shift is against CaSnO₃ or SnO₂, from the density at the nucleus by a straight line that is fitted to the measured shifts of 27 sites. How well it ranks similar crystals hasn't been tested.", "Spin–orbit coupling is left out, which can move the gradients at and beside Sn. In our tests it moved some heavy elements' by next to nothing, and Bi's in Bi₂Se₃ by over half."], "values": {"sites": {"Sn1": {"isomer_shift_mm_per_s": 1.87, "quadrupole_splitting_mm_per_s": 1.11, "Vzz_1e21_V_per_m2": -13.4, "asymmetry": 0, "Vzz_axis": "along c"}, "Sn2": {"isomer_shift_mm_per_s": 1.88, "quadrupole_splitting_mm_per_s": 0.94, "Vzz_1e21_V_per_m2": -11.3, "asymmetry": 0, "Vzz_axis": "along c"}, "Sn3": {"isomer_shift_mm_per_s": 1.99, "quadrupole_splitting_mm_per_s": -1.11, "Vzz_1e21_V_per_m2": 13.1, "asymmetry": 0.33, "Vzz_axis": "at right angles to c"}}, "mean_isomer_shift_mm_per_s": 1.93}, "structure": {"cell": {"a": 4.618, "c": 11.138}, "sites": [["Sr", "2g", 0, 0.5, 0.2491], ["Pd", "1a", 0, 0, 0], ["Pd", "2g", 0, 0.5, 0.6275], ["Sn", "1c", 0.5, 0.5, 0.5], ["Sn", "1d", 0, 0, 0.5], ["Sn", "2g", 0, 0.5, 0.8639], ["Ge", "1b", 0.5, 0.5, 0]], "relaxed_in": "r²SCAN", "starting_structure": "a calculated one from the Alexandria database"}, "ground_state": {"method": "r²SCAN", "program": "dft", "energy_above_hull_meV_per_atom": 45, "magnetic_order": "none"}, "notes_on_the_results": {"notes": ["By Löwdin's projections, Sn1's valence shell holds 1.37 s and 2.73 p electrons, of which the p orbital along the axis of Vzz holds 1.06 electrons, and the two across it 0.83 each on average; Sn2's valence shell holds 1.38 s and 2.72 p electrons, of which the p orbital along the axis of Vzz holds 1.03 electrons, and the two across it 0.84 each on average; Sn3's valence shell holds 1.35 s and 2.70 p electrons, of which the p orbital along the axis of Vzz holds 0.78 electrons, and the two across it 0.96 each on average. These counts move charge from anions to cations, so they compare only between sites with like neighbours, and to about 0.03 electron. In our tests such counts followed large changes of a gradient, but not always those of about 10%. In a few test crystals an s electron was worth about +3.6 mm/s of shift, and a p electron −0.4."]}, "run_times": {"this_property": ["r²SCAN single point with electric field gradients (10 atoms, 1,620 k-points): 29 s on 16 vCPUs (AMD EPYC).", "r²SCAN single point with electric field gradients (10 atoms, 768 k-points): 49 s on 4 vCPUs (AMD EPYC).", "r²SCAN single point (10 atoms, 384 k-points): 50 s on 4 vCPUs (AMD EPYC).", "Together these used 14 vCPU-minutes."]}}